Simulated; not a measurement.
{"material": "amorphous SiO₂/largely crystalline HfO₂ with an oxide layer of 50% Dy and 50% Ti", "family": "dipole layers between amorphous silica and largely crystalline hafnia", "design": {"dopant": "Dy", "codopant": "Ti", "share": 50}, "added_cations_1e14_per_cm2": {"Dy": 3.63, "Ti": 3.63}, "method": "Learned potentials made this structure. NEP89 quenched the two films, and PET-MAD relaxed them, and then, with every mass set to 25 u, melted the middle of the stack at 5000 K, held it at 3200 K for 4.5 ps, cooled it to 1400 K in 9 ps and then to 100 K, and relaxed it. r²SCAN in our DFT code at 500 eV (PAW, Γ point, dipole correction) then relaxed it for up to 12 steps, towards 0.12 eV/Å. Atoms tagged 0 stayed where the potentials put them, and those tagged 2 moved as one body. The undoped stacks' and crystalline oxides' values were calculated beforehand in our DFT code, with the same PAW files. A threshold shift is the vacuum step of a blank, which is the same stack with a layer of HfO₂, less this stack's. The learned potential is poor for open 4f shells, so it melted Y in place of Dy, and only the DFT relaxation tells the two apart. There Dy is trivalent, with its 4f electrons held in the core, so their levels are left out of the gap.", "check_against_measurements": "This method missed its check: for six elements, differences between mean shifts were 0.32 V off, where 0.25 was allowed and predicting no change gives 0.44. That supports a large change's direction, and not its size. The other quantities are unchecked. Measured with Dy alone, in other stacks: about −0.25 V from a 1 nm cap, of which an unknown share reached the interface (Van Elshocht et al., Journal of Vacuum Science and Technology B 27, 209, 2009). Measured with Ti alone, in other stacks: about +0.25 V for 1 nm of its oxide (Maeng et al., Applied Physics Letters 96, 082905, 2010).", "limits": "There is no silicon channel, gate metal or fixed charge, and the layer was put at the interface by hand. The potentials have no explicit long-range electrostatics. PET-MAD's energies favour large dipoles more than r²SCAN's do, so it probably exaggerates differences between layers. The slab's free faces can set its gap. The melt's height is fixed by an assumed volume for each oxide, which the added thickness mostly repeats.", "note": "This is one small glass. Its step scatters from glass to glass by 0.6 to 1.2 V, depending on the layer, so only the mean of many is a prediction. A state's shares are as our DFT code divides it among the atoms, and another division would give other shares.", "caution": "Some of these results are doubtful; see the notes after them.", "zero_of_the_shifts": "The blank only adds HfO₂ to HfO₂, which should shift nothing, yet its vacuum step lies 0.26 ± 0.05 V from that of the stack with no layer, for an unknown cause. So the zero of these shifts is unsure by about that much, and those from the blank were mostly more negative than the measured ones. This layer's mean shift is negative from the blank and positive from the stack with no layer, so the calculation doesn't show which way it moves a threshold.", "threshold_shift_of_all_cells_V": {"mean": -0.219, "standard_error": 0.068, "cells": 127, "mean_from_the_stack_with_no_layer": 0.053}, "r2SCAN": {"vacuum_step_hafnia_less_silica_eV": -0.548, "slab_gap_eV": 3.477, "highest_filled_state_shares": {"O": 0.95, "Si": 0.0, "Hf": 0.04, "Dy": 0.0, "Ti": 0.0}, "lowest_empty_state_shares": {"O": 0.18, "Si": 0.0, "Hf": 0.01, "Dy": 0.01, "Ti": 0.8}, "threshold_shift_V": -0.403, "largest_force_left_eV_per_angstrom": 0.089, "dopants": {"Dy": {"effective_coordination_number": 5.56, "oxygen_bond_angstrom": 2.262, "share_of_its_oxygens_on_Si": 0.21, "share_of_its_oxygens_on_Hf": 0.53}, "Ti": {"effective_coordination_number": 4.59, "oxygen_bond_angstrom": 1.897, "share_of_its_oxygens_on_Si": 0.31, "share_of_its_oxygens_on_Hf": 0.31}}, "Si_O_Si_bridges": 44, "oxygens_on_one_Si": 7, "O_O_bonds": 0}, "structure_from_the_learned_potentials": {"cell_angstrom": [10.5, 10.5, 29.0], "elements": "O O O O Si O O Si O O O Si O O Si O O Si O O O O O O O O O O Si O Si O Si O O Si O Si O O O O Si O Si O O Si O O Si Si Si O O Si O O O O O Si Si O Si Si O Si Si Si O O O O O O O O O O Hf Hf Hf Hf Hf O Hf O O Hf Hf O O O O O O O O Hf O O O Hf Hf O Hf O O Hf Hf O Hf O O Hf O O O O O O Hf O O Hf Hf Hf O O Hf Hf Hf O Hf O O O O O O O O O Dy Ti O O O O Ti O O O O O O Dy O O Ti O O Dy Ti Dy", "tags": "0100001010110000100011001011011001110111011010101010100011111110001101102121212122212111221212222211221212211112222121111221121121112222111112211111111111111111111111", "positions_angstrom": [[1.927, 1.31, 7.632], [8.358, 8.521, 11.837], [3.949, 4.829, 5.86], [0.362, 1.265, 5.511], [1.901, 1.433, 5.999], [4.692, 8.739, 5.376], [6.956, 6.177, 12.519], [2.369, 4.428, 5.99], [9.556, 8.165, 19.935], [0.579, 6.617, 7.434], [1.316, 6.524, 11.486], [5.832, 5.314, 11.761], [9.398, 4.539, 7.211], [5.057, 4.369, 8.061], [8.849, 8.543, 6.056], [2.846, 0.21, 5.484], [0.629, 8.627, 13.197], [0.757, 1.27, 8.748], [10.086, 7.746, 5.335], [2.122, 8.178, 5.855], [9.565, 0.387, 11.619], [9.303, 5.99, 11.515], [7.41, 8.107, 5.423], [7.438, 3.297, 8.437], [5.564, 2.474, 9.939], [5.612, 6.641, 6.67], [4.484, 8.314, 9.921], [3.024, 8.198, 12.46], [5.364, 5.053, 6.63], [0.67, 4.059, 11.971], [4.568, 2.712, 13.042], [6.166, 9.104, 7.494], [8.04, 3.655, 6.96], [0.809, 3.047, 14.404], [0.179, 5.093, 9.54], [7.931, 8.367, 8.884], [9.86, 1.13, 7.943], [0.445, 1.02, 11.064], [4.712, 1.41, 12.021], [3.048, 3.267, 12.972], [2.357, 2.89, 5.437], [8.352, 9.748, 9.559], [8.355, 6.959, 12.395], [6.804, 4.389, 6.149], [1.449, 3.029, 12.961], [1.598, 4.3, 7.446], [5.552, 8.721, 12.492], [5.981, 8.136, 6.187], [7.003, 0.48, 11.386], [1.528, 5.65, 5.236], [5.63, 1.059, 10.703], [9.491, 1.085, 6.356], [6.091, 3.773, 9.19], [8.904, 10.156, 5.904], [3.611, 9.394, 7.682], [0.962, 7.053, 5.917], [5.498, 3.969, 12.604], [1.064, 0.06, 9.861], [7.061, 7.31, 9.533], [0.395, 2.298, 9.975], [6.378, 4.859, 10.319], [8.281, 10.006, 11.171], [4.466, 7.941, 11.557], [8.875, 8.168, 7.63], [4.966, 9.235, 8.573], [0.256, 5.11, 7.949], [4.564, 6.313, 11.631], [0.235, 5.363, 11.131], [3.306, 9.262, 6.083], [1.622, 7.355, 12.824], [5.289, 0.085, 9.436], [8.444, 2.309, 6.136], [2.608, 6.667, 23.702], [2.598, 0.327, 19.964], [2.604, 1.418, 23.705], [4.566, 8.414, 17.987], [6.105, 9.107, 23.761], [6.07, 2.886, 19.788], [4.352, 1.457, 21.751], [0.729, 5.891, 18.086], [9.606, 5.296, 22.231], [4.356, 2.71, 23.335], [0.857, 7.959, 23.333], [9.605, 4.437, 18.367], [7.854, 7.96, 23.332], [4.333, 3.3, 17.988], [0.883, 7.088, 19.69], [9.666, 0.326, 20.125], [7.855, 1.46, 21.75], [0.856, 2.709, 23.334], [0.884, 1.752, 19.624], [2.606, 9.107, 23.764], [0.682, 0.541, 17.997], [0.857, 4.181, 21.945], [0.852, 1.458, 21.749], [2.606, 3.858, 23.762], [9.604, 6.664, 23.703], [7.853, 6.709, 21.748], [2.585, 2.884, 19.782], [2.678, 9.491, 18.164], [6.104, 6.666, 23.703], [9.606, 3.855, 23.756], [9.816, 5.062, 16.165], [2.608, 0.046, 22.236], [9.602, 9.629, 18.494], [6.105, 1.417, 23.705], [6.105, 5.296, 22.232], [6.054, 10.328, 16.18], [9.628, 5.586, 20.1], [7.878, 7.058, 19.66], [4.335, 1.792, 19.551], [7.855, 9.432, 21.945], [6.106, 0.046, 22.235], [9.606, 9.104, 23.756], [6.106, 3.858, 23.76], [7.834, 1.862, 19.609], [4.353, 6.707, 21.746], [2.69, 0.979, 15.827], [6.227, 8.236, 19.846], [0.861, 3.239, 17.902], [6.162, 5.633, 20.014], [4.355, 4.18, 21.946], [4.355, 7.958, 23.333], [6.059, 0.367, 19.972], [2.442, 5.344, 16.42], [7.856, 2.71, 23.334], [6.226, 9.745, 18.216], [6.098, 4.45, 18.243], [4.356, 9.43, 21.946], [2.46, 5.574, 20.086], [2.612, 4.464, 18.355], [4.512, 7.154, 19.719], [9.607, 0.045, 22.233], [0.859, 9.432, 21.946], [2.606, 5.295, 22.233], [7.855, 4.182, 21.944], [9.648, 2.879, 19.786], [6.064, 5.392, 16.445], [4.27, 5.816, 18.269], [0.842, 8.587, 18.274], [10.089, 7.761, 15.962], [9.606, 1.413, 23.706], [0.855, 6.706, 21.748], [8.025, 5.812, 18.104], [4.199, 6.79, 16.285], [6.1, 9.24, 14.291], [7.977, 0.47, 18.163], [4.335, 0.525, 17.915], [1.632, 6.533, 14.225], [2.73, 8.131, 19.744], [0.745, 6.131, 15.988], [2.684, 8.587, 16.261], [0.134, 10.369, 15.13], [7.86, 3.307, 18.042], [8.861, 7.069, 13.922], [7.89, 8.425, 17.873], [7.952, 9.509, 14.4], [7.867, 6.623, 15.997], [1.309, 1.468, 12.345], [4.401, 10.183, 14.387], [9.691, 8.888, 14.517], [4.97, 2.274, 14.568], [5.936, 7.716, 15.16], [2.252, 9.734, 14.483], [4.576, 0.92, 15.76], [0.722, 1.815, 16.093]]}, "structure_after_r2SCAN": {"cell_angstrom": [10.5, 10.5, 29.0], "elements": "O O O O Si O O Si O O O Si O O Si O O Si O O O O O O O O O O Si O Si O Si O O Si O Si O O O O Si O Si O O Si O O Si Si Si O O Si O O O O O Si Si O Si Si O Si Si Si O O O O O O O O O O Hf Hf Hf Hf Hf O Hf O O Hf Hf O O O O O O O O Hf O O O Hf Hf O Hf O O Hf Hf O Hf O O Hf O O O O O O Hf O O Hf Hf Hf O O Hf Hf Hf O Hf O O O O O O O O O Dy Ti O O O O Ti O O O O O O Dy O O Ti O O Dy Ti Dy", "tags": "0100001010110000100011001011011001110111011010101010100011111110001101102121212122212111221212222211221212211112222121111221121121112222111112211111111111111111111111", "positions_angstrom": [[1.927, 1.31, 7.632], [8.368, 8.67, 11.706], [3.949, 4.829, 5.86], [0.362, 1.265, 5.511], [1.901, 1.433, 5.999], [4.692, 8.739, 5.376], [6.968, 6.301, 12.425], [2.369, 4.428, 5.99], [9.57, 8.398, 19.566], [0.579, 6.617, 7.434], [1.298, 6.668, 11.239], [5.866, 5.409, 11.673], [9.398, 4.539, 7.211], [5.057, 4.369, 8.061], [8.849, 8.543, 6.056], [2.846, 0.21, 5.484], [0.642, 8.8, 12.908], [0.757, 1.27, 8.748], [10.086, 7.746, 5.335], [2.122, 8.178, 5.855], [9.535, 0.545, 11.563], [9.271, 6.145, 11.319], [7.41, 8.107, 5.423], [7.438, 3.297, 8.437], [5.521, 2.511, 9.883], [5.612, 6.641, 6.67], [4.486, 8.259, 9.814], [3.033, 8.321, 12.259], [5.364, 5.053, 6.63], [0.6, 4.21, 11.902], [4.554, 2.863, 12.883], [6.166, 9.104, 7.494], [8.04, 3.655, 6.96], [1.004, 3.373, 14.317], [0.141, 5.052, 9.504], [7.926, 8.46, 8.866], [9.86, 1.13, 7.943], [0.446, 1.135, 11.056], [4.664, 1.499, 11.95], [3.08, 3.489, 12.65], [2.357, 2.89, 5.437], [8.306, 9.894, 9.462], [8.346, 7.102, 12.219], [6.804, 4.389, 6.149], [1.497, 3.242, 12.834], [1.598, 4.3, 7.446], [5.558, 8.859, 12.297], [5.981, 8.136, 6.187], [6.992, 0.614, 11.343], [1.528, 5.65, 5.236], [5.594, 1.113, 10.662], [9.491, 1.085, 6.356], [6.099, 3.801, 9.172], [8.904, 10.156, 5.904], [3.611, 9.394, 7.682], [0.962, 7.053, 5.917], [5.578, 4.05, 12.494], [1.063, 0.107, 9.903], [7.072, 7.425, 9.569], [0.423, 2.36, 9.924], [6.411, 4.937, 10.24], [8.269, 10.159, 11.08], [4.485, 8.004, 11.451], [8.875, 8.168, 7.63], [4.966, 9.235, 8.573], [0.256, 5.11, 7.949], [4.574, 6.379, 11.6], [0.204, 5.492, 11.032], [3.306, 9.262, 6.083], [1.611, 7.514, 12.566], [5.263, 0.085, 9.443], [8.444, 2.309, 6.136], [2.634, 6.938, 23.319], [2.624, 0.565, 19.582], [2.63, 1.689, 23.322], [4.593, 8.6, 17.596], [6.132, 9.378, 23.377], [6.099, 3.115, 19.418], [4.379, 1.728, 21.367], [0.758, 6.081, 17.726], [9.632, 5.567, 21.847], [4.382, 2.982, 22.951], [0.883, 8.23, 22.949], [9.618, 4.64, 18.014], [7.881, 8.231, 22.949], [4.351, 3.48, 17.621], [0.903, 7.311, 19.311], [9.672, 0.571, 19.746], [7.881, 1.731, 21.366], [0.882, 2.98, 22.95], [0.905, 1.986, 19.264], [2.633, 9.379, 23.381], [0.688, 0.733, 17.674], [0.884, 4.452, 21.561], [0.878, 1.73, 21.365], [2.632, 4.13, 23.379], [9.631, 6.935, 23.319], [7.879, 6.981, 21.364], [2.613, 3.119, 19.439], [2.693, 9.687, 17.796], [6.13, 6.937, 23.319], [9.632, 4.126, 23.372], [9.79, 5.235, 15.858], [2.634, 0.317, 21.852], [9.62, 9.834, 18.138], [6.132, 1.688, 23.322], [6.132, 5.567, 21.848], [6.085, 10.524, 15.854], [9.656, 5.836, 19.718], [7.894, 7.28, 19.288], [4.358, 2.021, 19.192], [7.882, 9.704, 21.561], [6.132, 0.317, 21.852], [9.633, 9.375, 23.372], [6.133, 4.129, 23.376], [7.861, 2.071, 19.228], [4.38, 6.978, 21.362], [2.638, 1.078, 15.613], [6.242, 8.463, 19.478], [0.881, 3.426, 17.566], [6.174, 5.869, 19.642], [4.382, 4.452, 21.562], [4.382, 8.229, 22.949], [6.091, 0.602, 19.607], [2.463, 5.501, 16.07], [7.882, 2.982, 22.95], [6.25, 9.933, 17.886], [6.124, 4.646, 17.882], [4.382, 9.702, 21.562], [2.503, 5.824, 19.702], [2.638, 4.659, 18.0], [4.527, 7.359, 19.327], [9.634, 0.317, 21.85], [0.886, 9.703, 21.563], [2.632, 5.567, 21.849], [7.882, 4.453, 21.56], [9.66, 3.114, 19.431], [6.077, 5.551, 16.07], [4.295, 5.998, 17.888], [0.863, 8.796, 17.912], [10.135, 7.935, 15.694], [9.632, 1.685, 23.322], [0.881, 6.978, 21.365], [8.009, 5.984, 17.766], [4.204, 6.938, 15.91], [6.13, 9.455, 14.1], [7.996, 0.658, 17.79], [4.376, 0.703, 17.578], [1.601, 6.66, 13.93], [2.758, 8.361, 19.363], [0.754, 6.261, 15.67], [2.681, 8.716, 15.912], [0.137, 10.531, 14.832], [7.886, 3.489, 17.66], [8.926, 7.197, 13.708], [7.905, 8.6, 17.5], [7.988, 9.661, 14.2], [7.866, 6.813, 15.706], [1.294, 1.631, 12.335], [4.395, 10.375, 14.137], [9.718, 9.027, 14.27], [4.871, 2.501, 14.432], [5.968, 7.916, 14.907], [2.261, 9.899, 14.185], [4.535, 1.077, 15.529], [0.662, 1.947, 15.808]]}, "notes_on_the_results": {"known_limit": "Where our DFT code holds a lanthanide's 4f shell in the core, it uses pslibrary's PAW files with an added f projector. That projector was set by agreement with VASP, so a repeat in VASP isn't wholly independent. "}, "run_times": ["melt and quench of 2 cells with the learned potential PET-MAD, 64 runs (166 atoms): 2,446 to 5,198 s each on 4 vCPUs (AMD EPYC, Intel Xeon).", "r²SCAN relaxation in our DFT code, 127 runs (166 atoms): 114 to 1,018 s each on 16 vCPUs (AMD EPYC, Intel Xeon).", "HSE06 single point in our DFT code, 4 runs (166 atoms): 541 to 1,932 s each on 16 vCPUs (AMD EPYC, Intel Xeon)."]}